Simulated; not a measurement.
{"formula": "Mg2Cd2TeSe3", "space_group": "C2", "property": "electric field gradients and quadrupole couplings", "method": {"name": "r²SCAN+rVV10", "program": "dft", "known_error": "In our tests on 74 crystals, 83 quadrupole couplings of various elements lay typically 10% from the measured ones, and within 25% four times in five, though small ones can be far off."}, "notes": ["The gradients are for atoms at rest. Vzz is the tensor's principal value of largest size. A coupling is the size of eQVzz/h, for the isotope's tabulated quadrupole moment Q (Stone, IAEA, INDC(NDS)-0833, 2021). A site's number counts its element's sites in the structure's order.", "Spin–orbit coupling is left out, which can move the gradients at and beside Te. In our tests it moved some heavy elements' by next to nothing, and Bi's in Bi₂Se₃ by over half.", "The remaining notes are on the crystal's structure and ground state.", "The gap in r²SCAN+rVV10 is typically 20 to 30% too narrow, by our tests.", "With spin–orbit coupling a gap in r²SCAN+rVV10 is usually too narrow, so it needn't be nearer the real one than the gap without."], "caution": "Some of these results are doubtful; see the notes after them.", "structure": {"cell": {"a": 13.67, "b": 6.129, "c": 6.128, "beta": 116.44}, "sites": [["Mg", "4c", 0.1318, 0, 0.3969], ["Cd", "4c", 0.1282, 0.4754, 0.8689], ["Te", "2a", 0, 0.7491, 0], ["Se", "2b", 0, 0.2246, 0.5], ["Se", "4c", 0.25, 0.2362, 0.2597]], "relaxed_in": "r²SCAN+rVV10", "starting_structure": "a calculated one from the Open Quantum Materials Database"}, "values": {"sites": {"Mg": {"Vzz_1e21_V_per_m2": 0.46, "asymmetry": 0.2, "Vzz_axis": "towards a neighbouring Te", "isotope": "25Mg", "quadrupole_coupling_size_MHz": 2.2, "highest_NQR_line_MHz": 0.656}, "Cd": {"Vzz_1e21_V_per_m2": -0.72, "asymmetry": 0.9}, "Te": {"Vzz_1e21_V_per_m2": -11.0, "asymmetry": 0.86}, "Se1": {"Vzz_1e21_V_per_m2": 8.51, "asymmetry": 0.64}, "Se2": {"Vzz_1e21_V_per_m2": -7.68, "asymmetry": 0.58}}}, "ground_state": {"method": "r²SCAN+rVV10", "program": "dft", "energy_above_hull_meV_per_atom": 49, "magnetic_order": "none"}, "notes_on_the_results": {"notes": ["Where the asymmetry is near 1, Vzz's sign and axis say little."]}, "run_times": {"this_property": ["r²SCAN+rVV10 single point with electric field gradients (8 atoms, 200 k-points): 33 s on 4 vCPUs (AMD EPYC)."]}}